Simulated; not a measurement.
{"material": "amorphous SiO₂/largely crystalline HfO₂ with an oxide layer of Be, at 3.6×10¹⁴ cations/cm²", "family": "thinner and thicker dipole layers between amorphous silica and largely crystalline hafnia", "design": {"dopant": "Be", "codopant": null, "share": 50, "cations": 4}, "added_cations_1e14_per_cm2": {"Be": 3.63}, "method": "Learned potentials made this structure. NEP89 quenched the two films, and PET-MAD relaxed them, and then, with every mass set to 25 u, melted the middle of the stack at 5000 K, held it at 3200 K for 4.5 ps, cooled it to 1400 K in 9 ps and then to 100 K, and relaxed it. r²SCAN at 500 eV (PAW, Γ point, dipole correction) then relaxed it for up to 12 steps, towards 0.12 eV/Å. Atoms tagged 0 stayed where the potentials put them, and those tagged 2 moved as one body. The undoped stacks' and crystalline oxides' values were calculated beforehand in the DFT code, with the same PAW files. A threshold shift is the vacuum step of a blank, which is the same stack with a layer of HfO₂, less this stack's. The blank's layer has as many cations as this one. What HSE06 adds to the blank is taken from a blank with eight. No cell was tested for whether bonds still join the silica to the hafnia.", "check_against_measurements": "At this dose the method failed its check. With La, Al and Y, mean shifts from the blank were 0.165 V off, where predicting no shift gives 0.166, though the three came out in the measured order. From the stack with no layer, which wasn't the check's zero, they were 0.05 V off. The measured values were interpolated or scaled from other doses, and the other elements and quantities are unchecked at this one. No measured shift was compared for Be.", "limits": "There is no silicon channel, gate metal or fixed charge, and the layer was put at the interface by hand. The potentials have no explicit long-range electrostatics. PET-MAD's energies favour large dipoles more than r²SCAN's do, so it probably exaggerates differences between layers. The slab's free faces can set its gap. The melt's height is fixed by an assumed volume for each oxide, which the added thickness mostly repeats.", "note": "This is one small glass. Its step scatters from glass to glass by 0.6 to 1.2 V, depending on the layer, so only the mean of many is a prediction. A state's shares are as the DFT code divides it among the atoms, and another division would give other shares.", "zero_of_the_shifts": "The blank only adds HfO₂ to HfO₂, which should shift nothing, yet its vacuum step lies 0.21 ± 0.05 V from that of the stack with no layer, for an unknown cause. So the zero of these shifts is unsure by about that much, and those from the blank were mostly more negative than the measured ones.", "threshold_shift_of_all_cells_V": {"mean": 0.007, "standard_error": 0.064, "cells": 128, "mean_from_the_stack_with_no_layer": 0.22}, "r2SCAN": {"vacuum_step_hafnia_less_silica_eV": -1.424, "slab_gap_eV": 4.449, "highest_filled_state_shares": {"Si": 0.0, "O": 0.94, "Hf": 0.03, "Be": 0.02}, "lowest_empty_state_shares": {"Si": 0.0, "O": 0.39, "Hf": 0.61, "Be": 0.0}, "threshold_shift_V": -0.792, "largest_force_left_eV_per_angstrom": 0.098, "dopants": {"Be": {"effective_coordination_number": 3.45, "oxygen_bond_angstrom": 1.583, "share_of_its_oxygens_on_Si": 0.33, "share_of_its_oxygens_on_Hf": 0.83}}, "Si_O_Si_bridges": 42, "oxygens_on_one_Si": 13, "O_O_bonds": 0}, "structure_from_the_learned_potentials": {"cell_angstrom": [10.5, 10.5, 27.0], "elements": "Si O Si Si Si O O Si O O Si O O O O O Si O Si O O O O Si O Si Si O O O O Si O O O Si Si Si O O O Si Si Si Si O Si O O O O O O Si O O Si O O O O O O O O O Si O O Si O O Hf Hf O O O O Hf O Hf O O O O O O O Hf O O O O Hf Hf O O O Hf Hf O O Hf Hf O O O Hf O O O O O O O Hf Hf O Hf O O O O O O O O Hf O Hf O Hf Hf O O Hf O Hf O Hf O Hf Hf O O O O Be O Be Be Be", "tags": "00010100000110000111010101100011010000111011011010101100001101001110101121222121112211121121222212212221221122112221221111221112121121122122111111111111", "positions_angstrom": [[4.517, 4.554, 6.148], [3.075, 4.313, 6.841], [4.161, 9.939, 6.165], [0.779, 8.68, 13.965], [8.043, 7.101, 6.231], [4.302, 0.707, 10.189], [4.951, 3.144, 5.492], [3.866, 0.668, 8.646], [1.1, 3.578, 8.508], [8.564, 9.489, 8.597], [5.426, 1.963, 6.508], [7.452, 10.001, 11.004], [9.525, 4.592, 12.849], [9.339, 2.092, 8.236], [1.422, 2.11, 6.401], [8.844, 5.83, 5.634], [1.598, 0.598, 6.981], [10.215, 8.807, 15.173], [3.66, 1.333, 11.546], [10.056, 0.16, 10.669], [9.036, 8.365, 6.293], [4.606, 5.379, 11.818], [6.899, 2.22, 7.074], [7.186, 3.994, 13.254], [2.257, 0.732, 8.46], [6.046, 5.831, 11.205], [8.804, 9.633, 10.223], [7.51, 6.721, 7.728], [4.508, 1.939, 7.862], [8.569, 0.456, 6.339], [2.694, 10.152, 17.464], [0.23, 7.606, 11.334], [5.689, 4.797, 7.255], [5.604, 3.35, 13.206], [2.621, 10.382, 5.946], [6.006, 6.187, 8.027], [9.541, 4.578, 6.35], [8.461, 1.982, 6.855], [9.256, 0.561, 15.028], [9.323, 8.174, 10.79], [0.305, 6.088, 10.783], [9.264, 9.726, 7.129], [4.206, 4.046, 12.624], [0.361, 3.909, 13.621], [1.624, 3.633, 6.955], [2.102, 0.848, 11.481], [0.917, 10.288, 11.475], [5.227, 0.574, 5.694], [5.89, 5.883, 9.598], [0.638, 4.596, 6.09], [3.421, 4.363, 13.979], [5.017, 7.252, 7.306], [1.328, 8.778, 10.956], [8.547, 9.538, 14.838], [9.304, 4.631, 7.983], [4.519, 5.859, 5.157], [5.155, 7.275, 5.68], [0.322, 10.137, 7.174], [7.146, 4.743, 11.792], [4.546, 0.858, 12.808], [6.736, 7.377, 5.296], [1.236, 4.041, 12.238], [4.384, 8.617, 5.259], [4.37, 9.854, 7.805], [0.631, 10.126, 13.141], [9.769, 3.642, 10.424], [10.434, 4.669, 11.458], [8.979, 3.137, 5.833], [4.723, 0.549, 15.772], [10.008, 3.449, 8.868], [3.633, 2.948, 11.58], [0.514, 7.468, 12.947], [3.619, 2.938, 20.323], [0.37, 4.313, 16.745], [8.862, 1.527, 19.838], [3.621, 1.566, 21.797], [1.872, 4.056, 20.021], [8.93, 2.905, 16.157], [0.12, 2.941, 20.318], [7.147, 2.839, 18.168], [5.826, 1.422, 14.265], [10.477, 2.394, 14.026], [5.367, 1.527, 19.837], [3.617, 6.826, 21.768], [10.433, 0.242, 17.823], [0.139, 7.965, 18.058], [3.961, 6.931, 15.773], [1.874, 9.312, 20.009], [3.286, 5.003, 15.838], [4.973, 8.78, 13.6], [7.119, 4.386, 21.841], [1.773, 5.693, 17.241], [3.616, 4.384, 21.843], [0.122, 8.196, 20.289], [5.367, 5.534, 21.407], [8.868, 4.053, 20.026], [4.974, 4.88, 16.863], [3.625, 9.622, 21.827], [8.872, 0.271, 21.415], [1.026, 9.404, 16.812], [5.367, 4.054, 20.031], [0.121, 4.386, 21.836], [7.122, 8.192, 20.293], [5.478, 1.574, 17.509], [0.118, 6.826, 21.761], [5.365, 6.781, 19.815], [5.556, 8.688, 16.613], [8.743, 7.205, 17.634], [5.376, 9.31, 20.012], [1.871, 6.786, 19.811], [8.421, 8.596, 13.51], [0.15, 2.814, 18.162], [7.116, 1.568, 21.798], [0.123, 9.623, 21.827], [0.121, 1.567, 21.788], [4.132, 8.981, 15.277], [3.623, 8.193, 20.291], [7.116, 6.826, 21.77], [7.24, 4.289, 16.485], [3.736, 2.331, 18.176], [7.263, 4.906, 14.584], [7.16, 0.327, 17.507], [8.863, 6.782, 19.812], [7.126, 9.623, 21.832], [7.08, 5.907, 17.634], [3.469, 7.581, 18.255], [2.14, 3.266, 16.412], [1.871, 5.534, 21.4], [8.142, 8.753, 16.248], [7.116, 2.94, 20.324], [9.275, 5.504, 16.758], [5.259, 6.904, 17.552], [8.869, 5.534, 21.402], [0.803, 4.819, 14.843], [7.081, 8.202, 18.308], [5.374, 0.272, 21.416], [1.875, 1.529, 19.836], [8.861, 1.463, 17.702], [8.872, 9.311, 20.01], [1.875, 0.272, 21.413], [6.043, 2.662, 15.896], [1.939, 1.587, 17.554], [6.718, 8.973, 12.587], [7.034, 10.351, 14.338], [1.281, 0.73, 15.719], [7.774, 2.497, 13.654], [6.465, 7.275, 11.708], [6.921, 9.286, 17.143], [2.095, 8.674, 14.91], [2.197, 6.715, 18.298], [0.316, 0.938, 14.573], [8.955, 2.131, 14.656]]}, "structure_after_r2SCAN": {"cell_angstrom": [10.5, 10.5, 27.0], "elements": "Si O Si Si Si O O Si O O Si O O O O O Si O Si O O O O Si O Si Si O O O O Si O O O Si Si Si O O O Si Si Si Si O Si O O O O O O Si O O Si O O O O O O O O O Si O O Si O O Hf Hf O O O O Hf O Hf O O O O O O O Hf O O O O Hf Hf O O O Hf Hf O O Hf Hf O O O Hf O O O O O O O Hf Hf O Hf O O O O O O O O Hf O Hf O Hf Hf O O Hf O Hf O Hf O Hf Hf O O O O Be O Be Be Be", "tags": "00010100000110000111010101100011010000111011011010101100001101001110101121222121112211121121222212212221221122112221221111221112121121122122111111111111", "positions_angstrom": [[4.517, 4.554, 6.148], [3.075, 4.313, 6.841], [4.161, 9.939, 6.165], [0.542, 8.72, 13.98], [8.043, 7.101, 6.231], [4.222, 0.723, 10.208], [4.951, 3.144, 5.492], [3.866, 0.668, 8.646], [1.1, 3.578, 8.508], [8.564, 9.489, 8.597], [5.426, 1.963, 6.508], [7.28, 9.954, 10.945], [9.366, 4.661, 12.802], [9.339, 2.092, 8.236], [1.422, 2.11, 6.401], [8.844, 5.83, 5.634], [1.598, 0.598, 6.981], [9.967, 8.857, 15.176], [3.469, 1.343, 11.514], [9.882, 0.162, 10.692], [9.036, 8.365, 6.293], [4.428, 5.367, 11.754], [6.899, 2.22, 7.074], [6.902, 3.966, 13.252], [2.257, 0.732, 8.46], [5.897, 5.808, 11.198], [8.675, 9.611, 10.224], [7.51, 6.721, 7.728], [4.508, 1.939, 7.862], [8.569, 0.456, 6.339], [2.4, 10.23, 17.534], [0.092, 7.605, 11.35], [5.689, 4.797, 7.255], [5.338, 3.331, 13.19], [2.621, 10.382, 5.946], [6.006, 6.187, 8.027], [9.541, 4.578, 6.35], [8.461, 1.982, 6.855], [8.989, 0.595, 15.021], [9.183, 8.151, 10.795], [0.233, 6.096, 10.79], [9.264, 9.726, 7.129], [3.971, 4.063, 12.582], [0.138, 3.951, 13.63], [1.624, 3.633, 6.955], [1.923, 0.85, 11.415], [0.746, 10.286, 11.48], [5.227, 0.574, 5.694], [5.834, 5.896, 9.59], [0.638, 4.596, 6.09], [3.187, 4.409, 13.929], [5.017, 7.252, 7.306], [1.18, 8.782, 10.974], [8.301, 9.564, 14.829], [9.304, 4.631, 7.983], [4.519, 5.859, 5.157], [5.155, 7.275, 5.68], [0.322, 10.137, 7.174], [6.944, 4.68, 11.784], [4.283, 0.86, 12.816], [6.736, 7.377, 5.296], [1.083, 4.028, 12.288], [4.384, 8.617, 5.259], [4.37, 9.854, 7.805], [0.441, 10.151, 13.134], [9.72, 3.636, 10.412], [10.328, 4.684, 11.458], [8.979, 3.137, 5.833], [4.434, 0.535, 15.736], [10.008, 3.449, 8.868], [3.42, 2.958, 11.533], [0.32, 7.491, 12.972], [3.278, 2.945, 20.3], [0.076, 4.343, 16.736], [8.521, 1.534, 19.815], [3.28, 1.573, 21.775], [1.53, 4.063, 19.998], [8.596, 2.905, 16.141], [-0.221, 2.949, 20.296], [6.808, 2.848, 18.143], [5.559, 1.415, 14.267], [10.216, 2.453, 14.066], [5.026, 1.535, 19.814], [3.275, 6.833, 21.746], [10.106, 0.242, 17.79], [-0.177, 7.973, 18.046], [3.672, 6.94, 15.715], [1.533, 9.32, 19.986], [2.973, 5.026, 15.798], [4.749, 8.768, 13.517], [6.778, 4.394, 21.819], [1.476, 5.708, 17.231], [3.274, 4.391, 21.82], [-0.219, 8.203, 20.266], [5.026, 5.541, 21.384], [8.526, 4.06, 20.004], [4.625, 4.89, 16.863], [3.284, 9.629, 21.804], [8.531, 0.279, 21.392], [0.776, 9.415, 16.849], [5.026, 4.061, 20.008], [-0.22, 4.393, 21.813], [6.781, 8.2, 20.271], [5.142, 1.573, 17.488], [-0.223, 6.833, 21.738], [5.024, 6.788, 19.792], [5.278, 8.679, 16.559], [8.423, 7.218, 17.613], [5.035, 9.318, 19.989], [1.53, 6.793, 19.788], [8.22, 8.638, 13.481], [-0.185, 2.83, 18.135], [6.775, 1.575, 21.776], [-0.218, 9.631, 21.804], [-0.22, 1.574, 21.766], [3.897, 8.969, 15.188], [3.282, 8.201, 20.268], [6.775, 6.833, 21.747], [6.922, 4.286, 16.48], [3.422, 2.378, 18.152], [6.977, 4.89, 14.571], [6.838, 0.331, 17.479], [8.522, 6.79, 19.789], [6.785, 9.63, 21.81], [6.747, 5.948, 17.555], [3.121, 7.622, 18.208], [1.828, 3.29, 16.375], [1.53, 5.541, 21.377], [7.86, 8.77, 16.22], [6.775, 2.947, 20.301], [8.962, 5.495, 16.792], [4.925, 6.914, 17.518], [8.528, 5.541, 21.379], [0.546, 4.888, 14.846], [6.768, 8.222, 18.285], [5.033, 0.279, 21.393], [1.534, 1.537, 19.813], [8.541, 1.461, 17.683], [8.53, 9.318, 19.987], [1.533, 0.279, 21.39], [5.718, 2.668, 15.876], [1.627, 1.627, 17.554], [6.522, 8.969, 12.548], [6.78, 10.346, 14.315], [1.011, 0.752, 15.74], [7.522, 2.49, 13.637], [6.324, 7.233, 11.742], [6.625, 9.284, 17.108], [1.848, 8.727, 14.938], [1.871, 6.733, 18.283], [0.047, 0.995, 14.618], [8.678, 2.165, 14.662]]}, "run_times": ["melt and quench of 2 cells with the learned potential PET-MAD, 64 runs (152 atoms): 2,042 to 4,110 s each on 4 vCPUs (AMD EPYC, Intel Xeon).", "r²SCAN relaxation, 128 runs (152 atoms): 95 to 919 s each on 16 vCPUs (AMD EPYC, Intel Xeon).", "HSE06 single point, 4 runs (152 atoms): 384 to 696 s each on 16 vCPUs (AMD EPYC, Intel Xeon)."]}